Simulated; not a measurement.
{"formula": "TlIrCl6", "space_group": "R-3m", "property": "orbital make-up of the electronic states", "method": {"name": "r²SCAN+rVV10, with Löwdin's projections of the states", "program": "our DFT code", "known_error": "In our tests on 61 crystals, our DFT code and VASP agreed within 0.05 eV on a centre and 1 point on a share nine times in ten, but another choice of orbitals often changes a share by 10 to 60% of itself, and typically moves a centre by 0.1 eV, or by 0.3 for an early metal's d and 0.7 for a metal's p."}, "notes": ["Our DFT code projects the states on free atoms' orbitals, made orthogonal by Löwdin's method, and our own script averages over energy, so counts and shares are approximate.", "A shell's centre is the mean energy of the middle 80% of its filled states, over all its element's atoms, and its marks are the means around their 10% and 90% points. Its count includes its share of the bonds, so a formally empty shell has one too.", "Energies are from the valence-band top, and states are counted down to −12 eV, or −17 for Tl 6s, Tl 6p and Cl 3p. A shell may have gaps between its marks, so its centre is a mean and needn't be a level. Weight in a distant band can pull a mark far out, and the centre too.", "The shares of the highest filled and the lowest empty state are means over any states that are degenerate with them. Those within 0.3 eV can differ, since a flatter band nearby can outweigh that state.", "The rest of the states lies in shells that aren't named, such as most elements' outer s, or in no orbital, as between the atoms. Most metals' empty p shells aren't projected on, so their neighbours' counts and shares take in part of that weight.", "These states are calculated without spin–orbit coupling, which would split Ir 5d and Tl 6p."], "caution": "The crystal's structure or ground state is in some doubt; see the notes after the results.", "values": {"filled_shells": {"Tl 6s": {"electrons_per_atom": 1.2, "centre_eV": -5.71, "lower_mark_eV": -10.4, "upper_mark_eV": -1.5}, "Tl 6p": {"electrons_per_atom": 1.2, "centre_eV": null, "lower_mark_eV": null, "upper_mark_eV": -1.6}, "Ir 5d": {"electrons_per_atom": 7.3, "centre_eV": -2.44, "lower_mark_eV": -5.2, "upper_mark_eV": -0.1}, "Cl 3p": {"electrons_per_atom": 5.3, "centre_eV": -2.98, "lower_mark_eV": -5.4, "upper_mark_eV": -1.3}}, "shares_within_0.3_eV_of_the_valence_band_top_percent": {"Ir 5d": 61, "Cl 3p": 36, "Tl 6p": 2, "the rest": 1}, "shares_within_0.3_eV_of_the_conduction_band_bottom_percent": {"Cl 3p": 53, "Tl 6s": 37, "Ir 5d": 8, "the rest": 3}, "shares_of_the_highest_filled_state_percent": {"Ir 5d": 60, "Cl 3p": 39, "the rest": 1}, "shares_of_the_lowest_empty_state_percent": {"Cl 3p": 53, "Tl 6s": 44, "the rest": 3}}, "structure": {"cell": {"a": 11.065, "c": 6.778}, "sites": [["Tl", "3a", 0, 0, 0], ["Ir", "3b", 0, 0, 0.5], ["Cl", "18h", 0.096, 0.904, 0.7113]], "relaxed_in": "r²SCAN+rVV10", "starting_structure": "a calculated one, made by putting other elements into a structure from the Materials Project or the Crystallography Open Database and relaxing it with the learned potential PET-OMat"}, "ground_state": {"method": "r²SCAN+rVV10", "program": "our DFT code", "energy_above_hull_meV_per_atom": 113, "magnetic_order": "none"}, "notes_on_the_results": {"notes": ["Part of Tl 6p lies far down, among the s bands, which pull its lower mark down to −15.8 eV, and can pull its centre too, which comes out at −7.95 eV, so neither is given as a value.", "The remaining notes are on the crystal's structure and ground state.", "The crystal lies 113 meV per atom above another structure of this formula, one built by analogy with a form of InIrCl₆, in space group C2.", "In our tests on compounds of Rh, Ir, Pd, Pt or Au with oxygen or a halogen, so narrow a gap in r²SCAN+rVV10 was typically 45 to 65% narrower than HSE06's, which may itself be too wide."]}, "run_times": {"this_property": ["Our DFT code, r²SCAN+rVV10 single point with density of states (8 atoms, 6×6×6 k-mesh, 10×10×10 k-mesh for the density of states): 17 s on 16 vCPUs (Intel Xeon)."]}}